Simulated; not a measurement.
{"formula": "Ca2Cu3", "space_group": "Immm", "property": "orbital make-up of the electronic states", "method": {"name": "r²SCAN, with Löwdin's projections of the states", "program": "our DFT code", "known_error": "In our tests on 61 crystals, our DFT code and VASP agreed within 0.05 eV on a centre and 1 point on a share nine times in ten, but another choice of orbitals often changes a share by 10 to 60% of itself, and typically moves a centre by 0.1 eV, or by 0.3 for an early metal's d and 0.7 for a metal's p."}, "notes": ["Our DFT code projects the states on free atoms' orbitals, made orthogonal by Löwdin's method, and our own script averages over energy, so counts and shares are approximate.", "A shell's centre is the mean energy of the middle 80% of its filled states, over all its element's atoms, and its marks are the means around their 10% and 90% points. Its count includes its share of the bonds, so a formally empty shell has one too.", "Energies are from the Fermi level, and states are counted down to −12 eV. A shell may have gaps between its marks, so its centre is a mean and needn't be a level. Weight in a distant band can pull a mark far out, and the centre too.", "Densities of states are of both spins, and are converged to about 5%, except beside narrow peaks and in dips. Those at the Fermi level are averaged over about 0.1 eV, so beside a steep edge they take in its tail.", "The empty d shell of Ca is projected on for the shares, and not for the counts.", "The d shell of Ca is wide enough to take in part of the neighbours' states, so its weight at the Fermi level can be too high."], "caution": "Some of these results are doubtful; see the notes after them.", "structure": {"cell": {"a": 4.337, "b": 5.055, "c": 9.033}, "sites": [["Ca", "4i", 0, 0, 0.3086], ["Cu", "2b", 0, 0.5, 0.5], ["Cu", "4g", 0, 0.247, 0]], "relaxed_in": "r²SCAN", "starting_structure": "a calculated one from the Alexandria database"}, "values": {"filled_shells": {"Cu 3d": {"electrons_per_atom": 9.8, "centre_eV": -3.1, "lower_mark_eV": -3.9, "upper_mark_eV": -2.3}}, "states_at_the_fermi_level_per_eV_per_atom": 0.46, "mean_states_per_eV_per_atom_in_ranges_from_the_fermi_level": {"−1.5 to 0 eV": 0.37, "−0.3 to 0 eV": 0.42, "0 to 0.3 eV": 0.58, "0 to 1.5 eV": 0.61}, "shares_at_the_fermi_level_percent": {"Ca 3d": 40, "Cu 3d": 9, "the rest": 51}, "states_at_the_fermi_level_per_eV_per_atom_of_its_element": {"Ca 3d": 0.46, "Cu 3d": 0.069}}, "ground_state": {"method": "r²SCAN", "program": "our DFT code", "energy_above_hull_meV_per_atom": 6, "magnetic_order": "none"}, "notes_on_the_results": {"notes": ["Within 1.5 eV of the Fermi level the density of states, per eV and atom and averaged over about 0.1 eV, is highest (0.73) at +0.40 eV. Within 1.5 eV of the Fermi level it is lowest (0.30) at −1.00 eV.", "The rest of the states lies in shells that aren't named, such as most elements' outer s, or in no orbital, as between the atoms. At the Fermi level it is so large that the named shells are a poor description. Most metals' empty p shells aren't projected on, so their neighbours' counts and shares take in part of that weight."]}, "run_times": {"this_property": ["Our DFT code, r²SCAN single point with density of states, 2 runs (5 atoms, 9×9×9 k-mesh, 17×17×17 k-mesh for the density of states): 12 to 21 s each on 16 vCPUs (AMD EPYC).", "Of these, the runs added for the analysis of the shells (methods run: r²SCAN) used 3.2 vCPU-minutes.", "Of these, the runs added for the analysis of the Fermi level (methods run: r²SCAN) used 5.6 vCPU-minutes.", "A calculation may also rest on runs that weren't added for it."]}}